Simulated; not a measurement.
{"formula": "MnTa2Se2S4", "space_group": "Cc", "property": "Bader charges", "method": {"name": "r²SCAN+rVV10, with Bader's analysis of the density", "program": "our DFT code", "known_error": "In our tests on over 100 crystals, our DFT code's and VASP's mean charges of an element differed by 0.01 e in the median, and by about 0.3 e at most, in perchlorates, where our DFT code's match a calculation with all the electrons."}, "notes": ["A Bader charge is not an oxidation state: in a salt it's usually smaller, and in an alloy it also counts how the atoms share the space.", "Our own script averages the atoms' charges, and gives any maximum of the density on a bond between two like atoms of a non-metal or metalloid to those atoms.", "The values leave out spin–orbit coupling.", "The remaining notes are on the crystal's structure and ground state.", "Without a U, r²SCAN+rVV10 can turn an insulating sulfide or selenide with moments into a metal, as r²SCAN did GaV₄S₈ in our tests, though most such metals had no gap in HSE06 either.", "r²SCAN+rVV10 can give a metal moments that are too large, or that the real one lacks, and can choose the wrong order."], "caution": "Some of these results are doubtful; see the notes after them.", "structure": {"cell": {"a": 37.004, "b": 3.34, "c": 5.805, "beta": 93}, "sites": [["Mn", "4a", 0, 0.2386, 0], ["Ta", "4a", 0.1655, 0.25, 0.389], ["Ta", "4a", 0.3324, 0.2499, 0.1116], ["Se", "4a", 0.041, 0.2576, 0.6796], ["Se", "4a", 0.459, 0.2425, 0.1522], ["S", "4a", 0.1236, 0.2497, 0.0419], ["S", "4a", 0.2074, 0.2499, 0.07], ["S", "4a", 0.2905, 0.2501, 0.4307], ["S", "4a", 0.3744, 0.2501, 0.4587]], "relaxed_in": "r²SCAN+rVV10", "starting_structure": "a calculated one from the Alexandria database"}, "values": {"mean_charges_e": null}, "ground_state": {"method": "r²SCAN+rVV10", "program": "our DFT code", "energy_above_hull_meV_per_atom": 55, "magnetic_order": "ferrimagnetic", "kind_of_order_is_decided_in_this_method": false}, "notes_on_the_results": {"notes": ["A run for this analysis departs from the ground state's: a moment differs by 0.29 μB. So one of the two isn't converged, or they are in different states. For that reason its figures, which follow, don't count as the crystal's values.", "Bader charges, in e, as each element's mean: Mn +1.02, Ta +1.86, Se −0.47 and S −0.95.", "The atoms' regions have mean volumes, in Å³, of: Mn 10.3, Ta 12.7, Se 24.8 and S 23.5.", "The remaining notes are on the crystal's structure and ground state.", "The crystal's relaxation began in space group P3m1 with 9 atoms in the primitive cell, and didn't keep that symmetry.", "The magnetic order is undecided, since the states that were compared may fill their orbitals differently. Its opposed Mn and Ta moments are equal, as in an antiferromagnet, and it counts as ferrimagnetic only because no symmetry relates their sites."]}, "run_times": {"this_property": ["Our DFT code, r²SCAN+rVV10 single point with Bader charges (36 atoms, 400 k-points, spin-polarised): 2.8 h on 32 vCPUs (AMD EPYC)."]}}